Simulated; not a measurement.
{"formula": "ErCrO4", "space_group": "I4_122", "property": "phonon spectrum", "method": {"name": "harmonic phonons by finite displacements in r²SCAN+U", "program": "Our DFT code for the forces and phonopy 4.13 for the dynamical matrices, with our own scripts for the force constants, their interpolation and the sums", "known_error": "In our tests of r²SCAN on magnetic insulators, mostly with a U, the highest optical frequency at Γ, without any longitudinal shift, was typically 1% from the measured one and at worst 35% (17 crystals), and the entropy, which lacks the spins' part, up to 22% too low (4). Those tests had phonopy's usual interpolation, and not this one, which hasn't been tested against measurement. It's least sure for the softest sound waves, which it can make too stiff or too soft, and so for the displacements, above all in layers, chains or molecules."}, "notes": ["The force constants are from frozen waves at 4 distinct wavevectors, on a superlattice that is at least 11 Å across.", "The LO–TO splitting is from Born charges and ε∞ found by perturbation theory in our DFT code with PBEsol+U, on the crystal as relaxed in PBEsol+U, with a U of 2.8 eV on Cr, so the longitudinal modes and the highest frequency are less sure than the rest.", "The sums over the modes are given whether or not the crystal survives to each temperature, and leave out anharmonicity, thermal expansion and the spins' part.", "The sums also lack the part of the 4f electrons that are held in the core.", "An instability between the calculated wavevectors could be missed, as could a weak one to a uniform strain.", "The Debye temperature is that of a Debye spectrum with the same mean frequency, and can lie far from the usual one, which rests on the sound waves.", "Wavevectors q are in the reciprocal axes of the conventional cell.", "Our tests of these vibrations against measurement had no crystal with a partly filled 4f shell in the core.", "The remaining notes are on the crystal's structure and ground state.", "Er is calculated as trivalent, with its 4f electrons held in the core, so their moment and levels are left out. Its PAW file is pslibrary's, regenerated with an added f projector that was set by agreement with VASP.", "r²SCAN+U can choose the wrong magnetic order, or give one to a crystal that really has none.", "With a U, an order of the d orbitals can distort a crystal far more than it really does."], "caution": "Some of these results are doubtful; see the notes after them.", "structure": {"cell": {"a": 7.046, "c": 6.193}, "sites": [["Er", "4a", 0, 0, 0], ["Cr", "4b", 0, 0, 0.5], ["O", "16g", 0.0048, 0.6841, 0.9256]], "relaxed_in": "r²SCAN+U (U = 1 eV on Cr)", "starting_structure": "a measured one from the Crystallography Open Database"}, "values": {"has_imaginary_modes": false, "highest_frequency_cm-1": 949, "optical_frequencies_at_gamma_cm-1": [91, 112, 112, 121, 158, 158, 182, 182, 184, 190, 240, 252, 252, 266, 270, 270, 306, 306, 324, 383, 390, 390, 398, 431, 447, 771, 771, 799, 802, 820, 866, 866, 905], "frequencies_at_zone_boundary_cm-1": {"q = (0, 0, 1)": [51, 55, 98, 98, 110, 127, 166, 168, 187, 187, 192, 193, 234, 234, 263, 266, 271, 271, 271, 280, 281, 303, 369, 380, 405, 405, 421, 421, 736, 818, 818, 818, 832, 891, 891, 894], "q = (1/2, 0, 1/2)": [71, 94, 106, 115, 126, 136, 137, 161, 166, 167, 194, 199, 232, 248, 255, 256, 270, 279, 293, 299, 323, 324, 347, 361, 386, 408, 422, 459, 760, 779, 805, 809, 842, 845, 887, 949], "q = (1/2, 1/2, 0)": [79, 80, 108, 110, 128, 137, 155, 160, 172, 173, 185, 188, 213, 216, 242, 261, 268, 272, 287, 299, 327, 341, 343, 343, 419, 424, 424, 433, 769, 807, 812, 816, 822, 868, 878, 927]}, "dispersion_cm-1": {"(ζ, 0, 0)": {"ζ = 0": [0, 0, 0, 91, 112, 113, 121, 158, 158, 182, 184, 190, 214, 240, 252, 252, 266, 270, 285, 306, 306, 324, 383, 390, 392, 398, 431, 447, 771, 799, 802, 820, 829, 866, 894, 905], "ζ = 1/2*": [41, 66, 102, 114, 123, 126, 139, 159, 175, 177, 186, 200, 205, 239, 246, 255, 260, 274, 279, 299, 308, 338, 339, 383, 404, 413, 429, 435, 762, 802, 816, 819, 832, 863, 881, 920], "ζ = 1": [51, 55, 98, 98, 110, 127, 166, 168, 187, 187, 192, 193, 234, 234, 263, 266, 271, 271, 271, 280, 281, 303, 369, 380, 405, 405, 421, 421, 736, 818, 818, 818, 832, 891, 891, 894]}, "(ζ, ζ, 0)": {"ζ = 0": [0, 0, 0, 91, 112, 113, 121, 158, 158, 182, 184, 190, 214, 240, 252, 252, 266, 270, 285, 306, 306, 324, 383, 390, 392, 398, 431, 447, 771, 799, 802, 820, 829, 866, 894, 905], "ζ = 1/4*": [49, 58, 85, 110, 113, 122, 126, 162, 167, 180, 182, 196, 206, 239, 245, 253, 258, 286, 286, 304, 308, 322, 365, 375, 398, 415, 429, 444, 770, 800, 804, 818, 841, 867, 871, 922], "ζ = 1/2": [79, 80, 108, 110, 128, 137, 155, 160, 172, 173, 185, 188, 213, 216, 242, 261, 268, 272, 287, 299, 327, 341, 343, 343, 419, 424, 424, 433, 769, 807, 812, 816, 822, 868, 878, 927]}, "(0, 0, ζ)": {"ζ = 0": [0, 0, 0, 91, 112, 112, 121, 158, 158, 182, 182, 187, 240, 252, 252, 266, 270, 270, 291, 306, 306, 324, 383, 390, 390, 416, 431, 447, 771, 771, 802, 820, 866, 866, 900, 905], "ζ = 1/2*": [70, 72, 90, 94, 116, 140, 141, 148, 158, 192, 195, 206, 218, 253, 254, 259, 264, 293, 303, 304, 316, 323, 341, 357, 368, 416, 419, 465, 759, 788, 790, 833, 835, 856, 874, 949], "ζ = 1": [51, 55, 98, 98, 110, 127, 166, 168, 187, 187, 192, 193, 234, 234, 263, 266, 271, 271, 271, 280, 281, 303, 369, 380, 405, 405, 421, 421, 736, 818, 818, 818, 832, 891, 891, 894]}}, "density_of_states": {"bin_width_cm-1": 50, "percent_of_modes": [1, 6, 13, 13, 7, 15, 8, 6, 8, 1, 0, 0, 0, 0, 0, 6, 8, 5, 3]}, "mean_frequency_cm-1": 374, "mean_frequency_by_element_cm-1": {"Er": 130, "Cr": 405, "O": 427}, "debye_temperature_of_the_mean_frequency_K": 718, "widest_gap_cm-1": 271, "branch_groups": [{"branches": 28, "range_cm-1": [0, 465], "kinetic_energy_percent": {"O": 63, "Er": 21, "Cr": 16}}, {"branches": 8, "range_cm-1": [736, 949], "kinetic_energy_percent": {"O": 80, "Cr": 20}}], "zero_point_energy_meV_per_atom": 69.6, "vibrational_free_energy_meV_per_atom": {"50 K": 69, "100 K": 68, "200 K": 58, "298 K": 40, "600 K": -48, "1000 K": -221}, "vibrational_entropy_J_per_K_mol_atoms": {"50 K": 1.3, "100 K": 5.3, "200 K": 13.6, "298 K": 20.5, "600 K": 35.1, "1000 K": 47.2}, "isochoric_heat_capacity_J_per_K_mol_atoms": {"50 K": 3.1, "100 K": 8.7, "200 K": 15.4, "298 K": 18.7, "600 K": 22.8, "1000 K": 24.1}, "isochoric_specific_heat_at_298_K_J_per_g_K": 0.397, "mean_on_site_force_constant_N_per_m": {"Er": 207, "Cr": 735, "O": 236}, "rms_displacement_along_one_axis_at_298_K_Å": {"Er": 0.067, "Cr": 0.065, "O": 0.093}, "rms_displacement_along_one_axis_at_0_K_Å": {"Er": 0.03, "Cr": 0.036, "O": 0.06}, "rms_displacement_by_axis_at_298_K_Å": {"Er": {"c": 0.061, "perpendicular to c": 0.07}, "Cr": {"c": 0.056, "perpendicular to c": 0.069}, "O": {"c": 0.082, "perpendicular to c": 0.099}}}, "ground_state": {"method": "r²SCAN+U", "program": "our DFT code", "energy_above_hull_meV_per_atom": 0, "magnetic_order_without_4f_moments": "ferromagnetic"}, "notes_on_the_results": {"notes": ["For the interpolation, each force constant, apart from the dipoles' part, which is summed by Ewald's method, is shared among its pair's periodic images, with weights that fall as the seventh power of their distance, and the shares are then adjusted to meet Born and Huang's conditions of rotational invariance and zero stress. That leaves the modes at the superlattice's own wavevectors as they were calculated.", "The optical frequencies at Γ are without the shift of the longitudinal modes, which takes none above the highest.", "The zone's boundary is listed only where a wave doubles the cell. The softest mode there has 66% of its kinetic energy on Er, 17% on Cr and 17% on O, and moves the atoms mostly perpendicular to c.", "The forces are those of its calculated ferromagnetic order at 0 K.", "Its d or f orbitals are ordered, and how its modes split depends on which of their states the search found.", "The dispersion's lines are in the reciprocal axes of the conventional cell, and run from Γ up to the wave that doubles the primitive cell. A point with * is interpolated, which is least sure for the lowest branches, and can make a real mode imaginary, or an imaginary one real. At ζ = 0 the longitudinal modes have their shift for that direction.", "The remaining notes are on the crystal's structure and ground state.", "The crystal's structure is within 0.1 Å of space group I4_1/amd.", "The crystal's relaxation began in space group I4_1/amd with 12 atoms in the primitive cell, and didn't keep that symmetry.", "In our tests on oxides of tetravalent or pentavalent Cr, so narrow a gap in r²SCAN with a U was typically a quarter of HSE06's. So it may be several times too narrow, though the only one that we could set against measurement was too wide."]}, "run_times": {"this_property": ["Our DFT code, r²SCAN+U single point (12 atoms, 360 k-points, spin-polarised): 44 s on 4 vCPUs (AMD EPYC).", "Our DFT code, r²SCAN+U single point, 43 runs (spin-polarised): from 37 s (12 atoms, 360 k-points) to 1.7 min (24 atoms, 180 k-points) on 16 vCPUs (AMD EPYC), summing to 51 min.", "Our DFT code, PBEsol+U single point, 5 runs (12 atoms, spin-polarised): from 7 s (32 k-points, light settings) to 20 s (256 k-points) on 4 vCPUs (AMD EPYC), summing to 59 s.", "Our DFT code, PBEsol+U search for the lowest filling of the orbitals, 2 runs (12 atoms, 3×3×3 k-mesh, spin-polarised, light settings): 7 to 49 s each on 4 vCPUs (AMD EPYC).", "Our DFT code, PBEsol+U relaxation (12 atoms, 5×5×5 k-mesh, spin-polarised, 8 steps): 1.7 min on 4 vCPUs (AMD EPYC).", "Our DFT code, PBEsol+U relaxation (12 atoms, 256 k-points, spin-polarised, 2 steps): 21 s on 16 vCPUs (AMD EPYC).", "Our DFT code, PBEsol+U single point with band energies (12 atoms, 256 k-points, bands at 97 k-points, spin-polarised): 45 s on 16 vCPUs (AMD EPYC).", "Our DFT code, PBEsol+U single point with band energies, 2 runs (12 atoms, 256 k-points, spin-polarised): 37 s (bands at 10 k-points) and 52 s (bands at 39 k-points) on 4 vCPUs (AMD EPYC).", "Our DFT code, PBEsol+U DFPT permittivity and Born charges with their ground state (12 atoms, 256 k-points, 256-point k-mesh for the field's response in a reduced basis, 1,280-point k-mesh for the sum of the electric susceptibility, spin-polarised): 5.3 min on 16 vCPUs (AMD EPYC).", "phonopy, phonon spectrum and thermal properties from given force constants (12 atoms): 3 s on 4 vCPUs (AMD EPYC).", "phonopy, phonon spectrum and thermal properties from given force constants (12 atoms): 8 s on 1 vCPU (Intel Xeon).", "phonopy, phonon density of states from given force constants (12 atoms): 3 s on 1 vCPU (Intel Xeon).", "phonopy, phonon dispersion from given force constants (12 atoms): 1 s on 1 vCPU (Intel Xeon).", "Together these used 16 vCPU-hours."]}}